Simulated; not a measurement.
{"formula": "ZnSnAs2", "space_group": "R3m", "property": "lattice thermal conductivity", "of": {"temperature_K": 600}, "method": {"name": "the phonons' Boltzmann equation with three-phonon, four-phonon and isotope scattering but none by electrons, and wave-like tunnelling between branches, on forces from r²SCAN+rVV10", "program": "The DFT code, phono3py 4.13 and FourPhonon 1.3, with our own scripts for the force constants", "known_error": "In our test of r²SCAN near 300 K on 44 crystals that are bonded in three dimensions, it lay typically 13% above single crystals' measured values and 50% above polycrystals', and one in ten was off by a factor of 2. None of those was a metal or a magnet, or held hydrogen."}, "notes": ["The crystal is taken as perfectly ordered, and any mixing of its elements on one kind of site, as in a solid solution, would usually lower the conductivity, and greatly if their masses differ widely.", "The conductivity is a mean over directions, for the perfect lattice as it is at 0 K, whether or not that survives to this temperature.", "The force constants were fitted to the forces in 150 randomly displaced supercells, without the long-range forces of Born charges, which need a gap.", "The strongest bonds set the cubic forces' share, which says little of a loosely held atom.", "The carriers' medians are weighted by the heat that each mode carries, and that of the free path needn't be the product of the other two. These medians follow whichever modes still carry the heat, so more scattering can raise them.", "Branches are counted from the lowest at each wavevector.", "The phonons' mesh has 3,249 wavevectors, and a listed mode's share of the heat is that of all its equivalent wavevectors together. The modes nearest Γ also stand for the longer waves that the mesh misses, so their shares, and those of the lowest frequencies, depend on the mesh. The four-phonon rates are sampled at random, so the lifetime and share of a mode that is scattered mostly that way can be far off.", "Tunnelling between branches is in the conductivity, and is left out of the shares of the heat and of the medians.", "The grains' walls are taken to scatter every phonon. The values by axis within one grain include tunnelling.", "An element's sites are numbered in the order in which the structure lists them.", "The heat capacity and the diffusivity too are the vibrations' alone.", "The supercells' electrons are smeared by 0.2 eV, which weakens any anomaly that comes from the Fermi surface.", "Wavevectors q are in the reciprocal axes of the conventional cell.", "The values leave out spin–orbit coupling."], "caution": "The crystal's structure or ground state is in some doubt; see the notes after the results.", "values": {"conductivity_W_per_m_K": 6.6, "conductivity_by_axis_W_per_m_K": {"a": 7.7, "b": 7.7, "c": 4.5}, "isotopically_pure_conductivity_W_per_m_K": 6.7, "conductivity_in_100_nm_grains_W_per_m_K": 3.7, "conductivity_by_axis_within_one_100_nm_grain_W_per_m_K": {"a": 4.4, "b": 4.4, "c": 2.4}, "frequency_below_which_heat_is_carried_in_100_nm_grains_cm-1": {"50%": 54, "90%": 101}, "percent_of_heat_by_the_lowest_three_branches_in_100_nm_grains": 67, "lattice_thermal_diffusivity_mm2_per_s": 4.0, "isochoric_heat_capacity_MJ_per_m3_K": 1.64, "heat_carriers": {"median_free_path_nm": 75, "median_speed_km_per_s": 2.2, "median_lifetime_ps": 36, "percent_of_heat_capacity_that_carries_half_the_heat": 1.2}, "frequency_below_which_heat_is_carried_cm-1": {"50%": 41, "90%": 82}, "percent_of_heat_by_frequency_cm-1": {"0 to 20": 14, "20 to 40": 34, "40 to 60": 27, "60 to 80": 14, "80 to 100": 5, "100 to 120": 2, "over 120": 4}, "percent_of_heat_by_branch": {"1": 31, "2": 28, "3": 20, "4": 10, "5": 9, "6": 2, "7 to 12": 1}, "modes_that_carry_the_most_heat": [{"branch": 3, "at": "q = (1/19, 0, 0)", "equivalent_wavevectors": 6, "frequency_cm-1": 23, "speed_km_per_s": 4.5, "lifetime_ps": 120, "percent_of_heat": 4.8}, {"branch": 2, "at": "q = (1/19, 0, 0)", "equivalent_wavevectors": 6, "frequency_cm-1": 12, "speed_km_per_s": 2.5, "lifetime_ps": 310, "percent_of_heat": 3.7}, {"branch": 1, "at": "q = (1/19, 0, 0)", "equivalent_wavevectors": 6, "frequency_cm-1": 10, "speed_km_per_s": 2.2, "lifetime_ps": 290, "percent_of_heat": 2.8}, {"branch": 3, "at": "q = (1/19, 1/19, 1/3)", "equivalent_wavevectors": 12, "frequency_cm-1": 43, "speed_km_per_s": 4.0, "lifetime_ps": 46, "percent_of_heat": 2.2}, {"branch": 3, "at": "q = (0, 1/19, 1/3)", "equivalent_wavevectors": 6, "frequency_cm-1": 32, "speed_km_per_s": 4.1, "lifetime_ps": 58, "percent_of_heat": 1.9}, {"branch": 3, "at": "q = (1/19, 0, 1/3)", "equivalent_wavevectors": 6, "frequency_cm-1": 30, "speed_km_per_s": 4.0, "lifetime_ps": 63, "percent_of_heat": 1.9}, {"branch": 1, "at": "q = (0, 1/19, 1/3)", "equivalent_wavevectors": 6, "frequency_cm-1": 14, "speed_km_per_s": 1.9, "lifetime_ps": 260, "percent_of_heat": 1.8}, {"branch": 3, "at": "q = (1/19, 1/19, 0)", "equivalent_wavevectors": 6, "frequency_cm-1": 38, "speed_km_per_s": 4.2, "lifetime_ps": 58, "percent_of_heat": 1.6}], "heat_capacity_weighted_anharmonic_linewidth_percent_of_frequency": 2.7, "cubic_forces_at_classical_thermal_displacements_percent_of_harmonic": 26, "four_phonon_percent_of_heat_carrying_phonons_scattering": 22, "tunnelling_percent_of_conductivity": 1}, "structure": {"cell": {"a": 4.136, "c": 20.218}, "sites": [["Zn", "3a", 0, 0, 0], ["Sn", "3a", 0, 0, 0.4817], ["As", "3a", 0, 0, 0.355], ["As", "3a", 0, 0, 0.873]], "relaxed_in": "r²SCAN+rVV10", "starting_structure": "a calculated one from the Alexandria database"}, "ground_state": {"method": "r²SCAN+rVV10", "program": "dft", "energy_above_hull_meV_per_atom": 41, "magnetic_order": "none"}, "notes_on_the_results": {"notes": ["In r²SCAN+rVV10 the crystal has no gap, or one of under 0.1 eV. Heat that electrons carry, which is most of a good metal's, is left out, and so is their scattering of phonons. In our test, InAs, InSb and black phosphorus, whose calculated gaps are under 0.1 eV, came within 13% of their measured conductivities. Cu, TiC and θ-TaN came within 15% of the lattice's part in published calculations that have that scattering, but W was 4 times as high. Al was about 2 to 3.5 times as high as published even without it. TiN, HfN, TaC and NbC, which were checked for their high values, were 4 to 9 times as high as published lattice parts.", "The conductivity would be 30% higher without four-phonon scattering, and 2% lower in the relaxation-time approximation.", "Our own correction for the longest sound waves, which phono3py's mesh samples poorly, gives 10% of the conductivity.", "By the fitted force constants, the lowest optical mode at Γ is 47 cm⁻¹, moving the atoms mostly perpendicular to c, with 45% of its kinetic energy on As (29% on As1 and 15% on As2), 29% on Zn and 27% on Sn; and the lowest mode of the waves that double the cell, at q = (0, 0, 3/2), is 35 cm⁻¹, moving the atoms mostly perpendicular to c, with 43% of its kinetic energy on Sn, 41% on As (23% on As2 and 18% on As1) and 16% on Zn. Under 40 cm⁻¹ the fit can be off by tens of cm⁻¹, and can hide a weak instability. A mode can be low because its atoms are heavy, so these shares needn't show which atom is held most loosely.", "A separate calculation of its harmonic spectrum, by frozen waves, found no imaginary mode at its own wavevectors.", "The remaining notes are on the crystal's structure and ground state.", "The crystal lies 41 meV per atom above another structure of this formula, a measured one (COD 2310651) in space group I-42d.", "The ground state's bands, in r²SCAN+rVV10, touch or overlap only slightly, and that functional can close a real gap."]}, "run_times": {"this_property": ["Drawing of randomly displaced supercells: 1 s on 4 vCPUs (AMD EPYC).", "r²SCAN+rVV10 single point, 150 runs: from 8 s (16 atoms, 36 k-points) to 43 s (32 atoms, 75 k-points) on 16 vCPUs (AMD EPYC), summing to 44 min.", "r²SCAN+rVV10 single point, 4 runs (16 atoms, 3×3×3 k-mesh): 24 to 28 s each on 4 vCPUs (AMD EPYC), summing to 1.7 min.", "phono3py and FourPhonon, phonon Boltzmann transport with three-phonon scattering and randomly sampled four-phonon processes, after a fit of force constants to given forces (4 atoms, 3,249 three-phonon q-points): 3.0 min on 16 vCPUs (Intel Xeon).", "Together these used 13 vCPU-hours."]}}